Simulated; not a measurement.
{"formula": "MnInAlSe4", "space_group": "I-4", "property": "surface energy and band edges", "of": {"face": "(1 1 2)", "terminations": ["half a plane of Se, with MnInAl at 2.38 Å beneath it as cut", "half a plane of Se, with 2 Se at 0.21 Å and MnInAl at 0.93 Å beneath it as cut"]}, "method": {"name": "r²SCAN+rVV10 on a slab", "program": "dft"}, "notes": ["The cut leaves half of one plane on each side, and a face that ends in a whole plane can have very different values.", "The cut breaks 3.6 In–Se (2.60 Å) and 3.6 Mn–Se (2.53 Å) bonds per nm², for the two new faces together.", "The slab's two sides differ, so its energy and stress are their means, and any pair of numbers is in the order of the terminations.", "The slab is bare and stoichiometric. A learned potential (PET-OMat) chose its cut.", "The remaining notes are on the crystal's structure and ground state.", "Without a U, the gap in r²SCAN+rVV10 of a compound with moments on an open d shell can be several times too narrow.", "r²SCAN+rVV10 can choose the wrong magnetic order, or give one to a crystal that really has none."], "caution": "Some of these results are doubtful; see the notes after them.", "structure": {"cell": {"a": 5.818, "c": 10.932}, "sites": [["Mn", "2a", 0, 0, 0], ["In", "2b", 0, 0, 0.5], ["Al", "2c", 0, 0.5, 0.25], ["Se", "8g", 0.2473, 0.2433, 0.1401]], "relaxed_in": "r²SCAN+rVV10", "starting_structure": "a calculated one, made by putting other elements into a structure from the Materials Project or the Crystallography Open Database and relaxing it with the learned potential PET-OMat", "slab": {"atoms": 84, "thickness_A": 19.7, "surface_cell": {"a": 10.7, "b": 10.7, "gamma": 79.5}}}, "values": {"mean_surface_energy_J_per_m2": null, "ionisation_energy_eV": null, "electron_affinity_eV": null}, "ground_state": {"method": "r²SCAN+rVV10", "program": "dft", "energy_above_hull_meV_per_atom": 0, "magnetic_order": "antiferromagnetic"}, "notes_on_the_results": {"notes": ["As cut, the slab has an electric field inside, from a polar cut or from charge that passes between its sides, and it wasn't relaxed. Another termination of this face needn't have one. Such a field tilts a slab's levels, and makes its energy depend on its thickness. So its figures are unreliable, and none is given as a value."], "on_the_method": {"known_error": "None applies, since it gives no value."}}, "run_times": {"this_property": ["The learned potential PET-OMat, first guess at the structure, which DFT may not use (14 atoms): 13 s on 4 vCPUs (AMD EPYC).", "The learned potential PET-OMat, screening and relaxations of candidate slabs, 5 runs (at most 96 atoms): from 59 s (1 face) to 5.6 min (13 faces) on 16 vCPUs (AMD EPYC), summing to 11 min.", "r²SCAN+rVV10 single point, 27 runs (spin-polarised): from 11 s (14 atoms, 36 k-points) to 27 min (84 atoms, 30 k-points, cell with vacuum) on 16 vCPUs, summing to 3.0 h.", "r²SCAN+rVV10 single point (84 atoms, 36 k-points, spin-polarised, cell with vacuum): 12 min on 32 vCPUs (AMD EPYC).", "r²SCAN+rVV10 relaxation in a fixed cell, 2 runs (4 k-points, spin-polarised, cell with vacuum): 3.6 min (84 atoms, 7 steps) and 4.0 min (56 atoms, 8 steps) on 16 vCPUs (Intel Xeon).", "r²SCAN+rVV10 single point with band energies, 2 runs (spin-polarised): 16 s (14 atoms, 24 k-points, bands at 1 k-point) and 13 min (84 atoms, 9 k-points, bands at 14 k-points, cell with vacuum) on 16 vCPUs (Intel Xeon).", "HSE06 single point with band energies (14 atoms, 24 k-points, bands at 3 k-points, spin-polarised): 1.7 min on 16 vCPUs (Intel Xeon).", "HSE06 single point (56 atoms, 4 k-points, spin-polarised, cell with vacuum): 19 min on 16 vCPUs (Intel Xeon).", "Together these used 69 vCPU-hours.", "These runs were for 8 cuts of its faces together."]}}